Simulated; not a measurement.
{"material": "amorphous SiO₂/largely crystalline HfO₂ with an oxide layer of 75% V and 25% Ge", "family": "dipole layers between amorphous silica and largely crystalline hafnia", "design": {"dopant": "Ge", "codopant": "V", "share": 75}, "added_cations_1e14_per_cm2": {"Ge": 1.81, "V": 5.44}, "method": "Learned potentials made this structure. NEP89 quenched the two films, and PET-MAD relaxed them, and then, with every mass set to 25 u, melted the middle of the stack at 5000 K, held it at 3200 K for 4.5 ps, cooled it to 1400 K in 9 ps and then to 100 K, and relaxed it. r²SCAN at 500 eV (PAW, Γ point, dipole correction) then relaxed it for up to 12 steps, towards 0.12 eV/Å. Atoms tagged 0 stayed where the potentials put them, and those tagged 2 moved as one body. The undoped stacks' and crystalline oxides' values were calculated beforehand in the DFT code, with the same PAW files. A threshold shift is the vacuum step of a blank, which is the same stack with a layer of HfO₂, less this stack's.", "check_against_measurements": "This method missed its check: for six elements, differences between mean shifts were 0.32 V off, where 0.25 was allowed and predicting no change gives 0.44. That supports a large change's direction, and not its size. The other quantities are unchecked. No measured shift was compared for Ge. No measured shift was compared for V.", "limits": "There is no silicon channel, gate metal or fixed charge, and the layer was put at the interface by hand. The potentials have no explicit long-range electrostatics. PET-MAD's energies favour large dipoles more than r²SCAN's do, so it probably exaggerates differences between layers. The slab's free faces can set its gap. The melt's height is fixed by an assumed volume for each oxide, which the added thickness mostly repeats.", "note": "This is one small glass. Its step scatters from glass to glass by 0.6 to 1.2 V, depending on the layer, so only the mean of many is a prediction. A state's shares are as the DFT code divides it among the atoms, and another division would give other shares.", "zero_of_the_shifts": "The blank only adds HfO₂ to HfO₂, which should shift nothing, yet its vacuum step lies 0.26 ± 0.05 V from that of the stack with no layer, for an unknown cause. So the zero of these shifts is unsure by about that much, and those from the blank were mostly more negative than the measured ones.", "threshold_shift_of_all_cells_V": {"mean": -0.283, "standard_error": 0.065, "cells": 126, "mean_from_the_stack_with_no_layer": -0.012}, "r2SCAN": {"vacuum_step_hafnia_less_silica_eV": -1.281, "slab_gap_eV": 1.711, "highest_filled_state_shares": {"O": 0.94, "Si": 0.0, "Hf": 0.05, "V": 0.01, "Ge": 0.0}, "lowest_empty_state_shares": {"O": 0.27, "Si": 0.0, "Hf": 0.01, "V": 0.72, "Ge": 0.0}, "threshold_shift_V": -0.337, "largest_force_left_eV_per_angstrom": 0.111, "dopants": {"Ge": {"effective_coordination_number": 3.94, "oxygen_bond_angstrom": 1.745, "share_of_its_oxygens_on_Si": 0.25, "share_of_its_oxygens_on_Hf": 0.38}, "V": {"effective_coordination_number": 3.97, "oxygen_bond_angstrom": 1.72, "share_of_its_oxygens_on_Si": 0.1, "share_of_its_oxygens_on_Hf": 0.4}}, "Si_O_Si_bridges": 46, "oxygens_on_one_Si": 4, "O_O_bonds": 0}, "structure_from_the_learned_potentials": {"cell_angstrom": [10.5, 10.5, 30.0], "elements": "O O O O Si O Si O O O O O Si O O Si Si Si O Si Si O O O Si O Si O O Si O O O Si O O O O O Si Si O O Si O O O O O Si Si O O O O O O Si Si O Si O O O Si Si O O Si O O Si O O Hf Hf O O O O O O O O O Hf Hf O Hf O Hf Hf Hf Hf O O Hf O Hf O O O O O O O O Hf Hf O Hf Hf Hf O O O Hf O O O O O O Hf O Hf O O O O O O Hf Hf O O O Hf O O O O Hf Hf O O O O O O O O O O O V V O Ge V Ge V O O V O O O O V O", "tags": "101100001101111010111001000011101101111100010001011101000000111001010010112112121122211212111222212212111212222211222221211211111212212111122212111111111111111111111111111", "positions_angstrom": [[4.088, 8.111, 10.454], [8.443, 6.073, 7.908], [6.325, 4.556, 12.269], [5.261, 6.957, 12.464], [9.724, 2.888, 8.389], [2.887, 0.908, 8.093], [4.263, 3.494, 7.061], [10.034, 6.24, 5.898], [0.878, 8.906, 10.173], [1.399, 9.356, 14.673], [4.219, 4.968, 6.394], [10.024, 6.67, 10.322], [3.511, 1.777, 9.381], [4.488, 5.489, 10.494], [2.672, 0.244, 19.147], [7.697, 0.242, 5.919], [1.436, 1.435, 11.813], [8.454, 5.959, 6.274], [7.409, 1.042, 11.385], [3.139, 3.29, 13.662], [4.968, 5.392, 12.041], [3.634, 6.554, 8.256], [2.22, 6.694, 6.092], [10.3, 1.37, 11.681], [1.938, 1.7, 7.007], [7.77, 4.581, 5.684], [6.352, 8.117, 6.178], [4.83, 7.526, 6.034], [7.913, 5.329, 10.383], [6.034, 0.279, 10.876], [8.596, 3.264, 11.856], [3.028, 2.708, 6.305], [8.914, 8.871, 9.12], [9.126, 5.676, 9.361], [8.655, 2.882, 7.202], [9.067, 1.95, 9.534], [7.421, 6.984, 14.947], [4.195, 2.165, 14.233], [2.273, 1.825, 10.456], [8.831, 1.853, 11.133], [7.491, 9.409, 8.562], [9.236, 10.458, 5.475], [0.541, 7.594, 7.993], [1.843, 9.079, 13.165], [6.641, 9.567, 5.446], [3.904, 3.24, 8.654], [10.012, 4.357, 9.024], [6.534, 9.766, 9.76], [6.643, 8.289, 7.761], [3.58, 6.673, 9.858], [7.883, 4.698, 11.88], [8.691, 5.564, 12.989], [7.672, 0.173, 7.553], [3.365, 8.536, 13.064], [0.144, 10.117, 7.76], [0.609, 8.67, 5.591], [5.844, 3.1, 6.89], [0.024, 8.908, 8.841], [0.727, 7.261, 6.392], [7.322, 1.73, 5.367], [0.841, 7.428, 10.914], [2.58, 4.051, 14.991], [2.079, 6.498, 10.459], [1.306, 0.767, 5.835], [0.179, 10.134, 6.13], [4.569, 8.377, 12.002], [0.671, 2.4, 7.808], [10.116, 6.482, 15.302], [3.73, 6.478, 6.659], [7.495, 7.1, 5.632], [4.843, 1.208, 10.191], [7.357, 3.101, 6.273], [10.177, 5.283, 20.822], [5.83, 8.443, 16.836], [7.378, 7.14, 24.205], [1.048, 3.527, 20.522], [4.834, 7.161, 19.06], [8.526, 1.89, 24.633], [3.684, 5.164, 17.267], [8.852, 3.641, 22.82], [4.916, 1.808, 20.923], [10.2, 8.956, 20.939], [3.276, 5.386, 24.631], [0.878, 3.637, 22.627], [0.839, 8.889, 24.586], [1.098, 0.256, 20.564], [9.077, 8.94, 19.165], [8.527, 8.888, 24.633], [6.459, 3.585, 20.475], [6.126, 3.642, 22.621], [3.494, 8.797, 19.025], [3.644, 2.033, 19.29], [1.132, 7.092, 20.543], [7.378, 3.64, 24.207], [3.282, 8.894, 24.63], [6.085, 8.891, 24.575], [4.718, 8.892, 23.1], [2.162, 6.614, 15.781], [9.969, 8.89, 23.111], [3.281, 1.89, 24.629], [7.415, 1.839, 20.345], [3.597, 3.64, 22.812], [5.716, 0.352, 15.707], [3.887, 1.94, 17.054], [2.208, 8.799, 20.589], [3.602, 7.141, 22.82], [4.76, 6.393, 15.083], [4.717, 1.892, 23.1], [7.381, 0.139, 24.207], [0.837, 1.892, 24.588], [9.969, 1.891, 23.112], [2.131, 3.639, 24.21], [6.325, 0.221, 20.576], [10.334, 1.877, 21.085], [8.85, 7.143, 22.815], [6.081, 5.391, 24.577], [2.131, 7.14, 24.211], [6.128, 7.139, 22.619], [0.88, 7.143, 22.626], [4.965, 5.468, 20.992], [3.601, 0.143, 22.813], [2.229, 5.403, 20.82], [6.61, 2.101, 17.013], [2.136, 0.14, 24.212], [10.24, 7.255, 19.064], [6.289, 7.205, 20.457], [5.037, 3.669, 19.096], [2.302, 1.95, 20.861], [2.522, 3.663, 19.057], [0.833, 5.394, 24.579], [7.674, 3.999, 18.476], [8.523, 5.393, 24.63], [4.715, 5.39, 23.102], [3.69, 5.36, 19.382], [6.085, 1.893, 24.574], [4.978, 8.947, 20.912], [0.174, 2.858, 18.744], [8.903, 5.565, 19.213], [7.541, 9.133, 20.463], [8.854, 0.14, 22.821], [0.88, 0.139, 22.631], [6.129, 0.139, 22.62], [0.582, 6.755, 17.073], [9.965, 5.393, 23.106], [6.482, 5.682, 17.053], [0.124, 8.746, 17.081], [3.842, 4.514, 12.833], [0.906, 7.9, 12.467], [7.83, 9.967, 17.653], [5.494, 3.767, 15.829], [10.185, 0.2, 18.968], [10.084, 5.202, 17.657], [9.079, 1.94, 16.857], [1.844, 10.471, 12.336], [2.268, 6.96, 18.732], [6.24, 10.096, 17.186], [10.349, 1.551, 17.733], [2.933, 9.099, 17.098], [1.461, 9.706, 16.39], [6.118, 6.901, 16.025], [8.723, 5.736, 14.718], [4.988, 2.069, 15.853], [1.14, 0.912, 16.654], [7.775, 7.232, 18.936], [3.357, 5.47, 15.713], [8.171, 4.245, 15.546], [5.425, 9.772, 12.021], [5.324, 10.468, 18.667], [7.43, 5.365, 20.669], [7.09, 3.726, 16.848], [1.921, 2.577, 12.88]]}, "structure_after_r2SCAN": {"cell_angstrom": [10.5, 10.5, 30.0], "elements": "O O O O Si O Si O O O O O Si O O Si Si Si O Si Si O O O Si O Si O O Si O O O Si O O O O O Si Si O O Si O O O O O Si Si O O O O O O Si Si O Si O O O Si Si O O Si O O Si O O Hf Hf O O O O O O O O O Hf Hf O Hf O Hf Hf Hf Hf O O Hf O Hf O O O O O O O O Hf Hf O Hf Hf Hf O O O Hf O O O O O O Hf O Hf O O O O O O Hf Hf O O O Hf O O O O Hf Hf O O O O O O O O O O O V V O Ge V Ge V O O V O O O O V O", "tags": "101100001101111010111001000011101101111100010001011101000000111001010010112112121122211212111222212212111212222211222221211211111212212111122212111111111111111111111111111", "positions_angstrom": [[4.064, 8.152, 10.434], [8.443, 6.073, 7.908], [6.262, 4.586, 12.262], [5.192, 6.992, 12.458], [9.724, 2.888, 8.389], [2.887, 0.908, 8.093], [4.263, 3.494, 7.061], [10.034, 6.24, 5.898], [0.89, 8.909, 10.16], [1.302, 9.588, 14.557], [4.219, 4.968, 6.394], [10.025, 6.666, 10.325], [3.489, 1.791, 9.375], [4.506, 5.528, 10.456], [2.07, 0.601, 19.17], [7.697, 0.242, 5.919], [1.376, 1.504, 11.751], [8.454, 5.959, 6.274], [7.366, 1.073, 11.375], [2.883, 3.508, 13.613], [4.914, 5.434, 12.018], [3.634, 6.554, 8.256], [2.22, 6.694, 6.092], [10.245, 1.37, 11.654], [1.938, 1.7, 7.007], [7.77, 4.581, 5.684], [6.352, 8.117, 6.178], [4.83, 7.526, 6.034], [7.889, 5.345, 10.366], [6.008, 0.291, 10.865], [8.549, 3.291, 11.84], [3.028, 2.708, 6.305], [8.913, 8.871, 9.127], [9.122, 5.675, 9.36], [8.655, 2.882, 7.202], [9.037, 1.968, 9.526], [6.953, 7.046, 14.7], [3.864, 2.413, 14.327], [2.231, 1.904, 10.411], [8.785, 1.877, 11.12], [7.491, 9.409, 8.562], [9.236, 10.458, 5.475], [0.541, 7.594, 7.993], [1.802, 9.187, 13.101], [6.641, 9.567, 5.446], [3.904, 3.24, 8.654], [10.012, 4.357, 9.024], [6.533, 9.785, 9.755], [6.643, 8.289, 7.761], [3.571, 6.703, 9.849], [7.822, 4.717, 11.86], [8.595, 5.597, 12.984], [7.672, 0.173, 7.553], [3.317, 8.616, 13.039], [0.144, 10.117, 7.76], [0.609, 8.67, 5.591], [5.844, 3.1, 6.89], [0.024, 8.908, 8.841], [0.727, 7.261, 6.392], [7.322, 1.73, 5.367], [0.834, 7.442, 10.918], [2.191, 4.377, 14.804], [2.083, 6.516, 10.482], [1.306, 0.767, 5.835], [0.179, 10.134, 6.13], [4.524, 8.418, 11.986], [0.671, 2.4, 7.808], [9.568, 6.717, 15.421], [3.73, 6.478, 6.659], [7.495, 7.1, 5.632], [4.801, 1.203, 10.192], [7.357, 3.101, 6.273], [9.454, 5.654, 20.805], [5.429, 8.596, 16.663], [6.652, 7.494, 24.188], [0.315, 3.879, 20.465], [4.208, 7.495, 19.03], [7.8, 2.245, 24.616], [3.133, 5.434, 17.247], [8.126, 3.996, 22.803], [4.224, 2.146, 20.896], [9.493, 9.292, 20.968], [2.55, 5.741, 24.613], [0.152, 3.992, 22.61], [0.113, 9.244, 24.568], [0.438, 0.622, 20.541], [8.355, 9.284, 19.265], [7.801, 9.243, 24.616], [5.785, 3.892, 20.483], [5.401, 3.997, 22.603], [2.891, 9.154, 19.076], [2.94, 2.441, 19.289], [0.43, 7.454, 20.529], [6.652, 3.995, 24.189], [2.556, 9.248, 24.612], [5.36, 9.246, 24.557], [3.992, 9.247, 23.082], [1.642, 6.917, 15.754], [9.244, 9.245, 23.094], [2.555, 2.245, 24.612], [6.724, 2.142, 20.328], [2.871, 3.995, 22.795], [5.156, 0.571, 15.768], [3.389, 2.244, 17.128], [1.494, 9.156, 20.57], [2.876, 7.495, 22.803], [4.284, 6.554, 15.033], [3.991, 2.247, 23.082], [6.655, 0.493, 24.189], [0.111, 2.246, 24.57], [9.243, 2.246, 23.095], [1.405, 3.993, 24.193], [5.615, 0.549, 20.575], [9.618, 2.231, 21.033], [8.124, 7.498, 22.798], [5.355, 5.746, 24.56], [1.405, 7.495, 24.193], [5.402, 7.493, 22.601], [0.154, 7.498, 22.609], [4.262, 5.834, 20.987], [2.875, 0.497, 22.796], [1.522, 5.775, 20.8], [6.184, 2.289, 17.014], [1.41, 0.494, 24.194], [9.563, 7.667, 18.994], [5.603, 7.528, 20.462], [4.375, 4.023, 19.116], [1.601, 2.344, 20.854], [1.839, 4.066, 19.04], [0.108, 5.749, 24.561], [7.132, 4.234, 18.48], [7.798, 5.747, 24.612], [3.989, 5.744, 23.084], [3.015, 5.726, 19.375], [5.359, 2.248, 24.556], [4.243, 9.29, 20.898], [-0.258, 2.918, 18.647], [8.224, 5.932, 19.179], [6.825, 9.46, 20.556], [8.128, 0.495, 22.803], [0.154, 0.494, 22.613], [5.403, 0.494, 22.603], [0.089, 7.041, 17.133], [9.239, 5.748, 23.088], [6.199, 5.97, 16.975], [-0.179, 9.006, 16.878], [3.736, 4.598, 12.765], [0.881, 7.963, 12.456], [7.26, 10.232, 17.654], [5.089, 4.027, 15.958], [9.641, 0.376, 18.885], [9.622, 5.46, 17.845], [8.638, 2.093, 16.726], [1.861, 10.551, 12.226], [1.632, 7.308, 18.723], [5.668, 10.229, 17.18], [9.907, 1.665, 17.59], [2.622, 9.447, 17.099], [1.175, 9.927, 16.263], [5.716, 7.065, 15.866], [8.332, 5.867, 14.677], [4.541, 2.312, 15.971], [0.739, 1.114, 16.516], [7.095, 7.6, 18.979], [2.83, 5.772, 15.688], [7.772, 4.395, 15.517], [5.415, 9.787, 12.016], [4.758, 10.589, 18.643], [6.735, 5.682, 20.619], [6.685, 3.913, 16.83], [1.757, 2.705, 12.791]]}, "run_times": ["melt and quench of 2 cells with the learned potential PET-MAD, 64 runs (171 atoms): 2,425 to 5,981 s each on 4 vCPUs (AMD EPYC, Intel Xeon).", "r²SCAN relaxation, 128 runs (171 atoms): 120 to 1,253 s each on 16 vCPUs (AMD EPYC, Intel Xeon).", "HSE06 single point, 4 runs (171 atoms): 640 to 1,909 s each on 16 vCPUs (AMD EPYC, Intel Xeon)."]}